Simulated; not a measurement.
{"formula": "C4H12O3P2", "space_group": "C2/c", "property": "orbital make-up of the electronic states", "method": {"name": "r²SCAN+rVV10, with Löwdin's projections of the states", "program": "our DFT code", "known_error": "In our tests on 61 crystals, our DFT code and VASP agreed within 0.05 eV on a centre and 1 point on a share nine times in ten, but another choice of orbitals often changes a share by 10 to 60% of itself, and typically moves a centre by 0.1 eV, or by 0.3 for an early metal's d and 0.7 for a metal's p."}, "notes": ["Our DFT code projects the states on free atoms' orbitals, made orthogonal by Löwdin's method, and our own script averages over energy, so counts and shares are approximate.", "A shell's centre is the mean energy of the middle 80% of its filled states, over all its element's atoms, and its marks are the means around their 10% and 90% points. Its count includes its share of the bonds, so a formally empty shell has one too.", "Energies are from the valence-band top, and states are counted down to −12 eV. A shell may have gaps between its marks, so its centre is a mean and needn't be a level. Weight in a distant band can pull a mark far out, and the centre too.", "The shares of the highest filled and the lowest empty state are means over any states that are degenerate with them. Those within 0.3 eV can differ, since a flatter band nearby can outweigh that state.", "The remaining notes are on the crystal's structure and ground state.", "In a crystal of molecules, the gap in r²SCAN+rVV10 was typically 35 to 45% narrower than by G₀W₀ in our tests."], "caution": "Some of these results are doubtful; see the notes after them.", "values": {"filled_shells": {"C 2p": {"electrons_per_atom": 3.6, "centre_eV": -3.7, "lower_mark_eV": -5.5, "upper_mark_eV": -1.5}, "H 1s": {"electrons_per_atom": 0.7, "centre_eV": -4.83, "lower_mark_eV": -11.3, "upper_mark_eV": -2.6}, "P 3p": {"electrons_per_atom": 1.6, "centre_eV": -5.07, "lower_mark_eV": -11.1, "upper_mark_eV": -2.2}, "O 2p": {"electrons_per_atom": 5.0, "centre_eV": -2.18, "lower_mark_eV": -6.3, "upper_mark_eV": -0.2}}, "shares_within_0.3_eV_of_the_valence_band_top_percent": {"O 2p": 69, "C 2p": 23, "H 1s": 2, "P 3p": 1, "the rest": 5}, "shares_within_0.3_eV_of_the_conduction_band_bottom_percent": {"H 1s": 43, "P 3p": 8, "C 2p": 5, "O 2p": 2, "the rest": 44}, "shares_of_the_highest_filled_state_percent": {"O 2p": 68, "C 2p": 25, "H 1s": 2, "P 3p": 1, "the rest": 5}, "shares_of_the_lowest_empty_state_percent": {"H 1s": 44, "P 3p": 6, "C 2p": 3, "O 2p": 1, "the rest": 46}}, "structure": {"cell": {"a": 7.886, "b": 8.48, "c": 11.989, "beta": 109.44}, "sites": [["C", "8f", -0.0001, 0.2059, 0.0315], ["C", "8f", 0.2597, 0.4101, 0.1876], ["H", "8f", 0.0157, 0.2627, 0.9537], ["H", "8f", 0.1047, 0.1168, 0.0641], ["H", "8f", 0.1328, 0.1516, 0.4922], ["H", "8f", 0.1596, 0.1957, 0.781], ["H", "8f", 0.209, 0.0402, 0.8871], ["H", "8f", 0.2865, 0.4959, 0.2589], ["P", "8f", 0.0269, 0.3586, 0.1379], ["O", "4e", 0, 0.2653, 0.25], ["O", "8f", 0.1009, 0.4924, 0.4001]], "relaxed_in": "r²SCAN+rVV10", "starting_structure": "a calculated one from the Materials Project"}, "ground_state": {"method": "r²SCAN+rVV10", "program": "our DFT code", "energy_above_hull_meV_per_atom": 0, "magnetic_order": "none"}, "notes_on_the_results": {"notes": ["What a shell has below the lowest energy that is counted, as in the 2s bands of N, O and F, is left out, so its count can be short. That limit may run through a band here, so the marks and centres of H 1s and P 3p may depend on it.", "The rest of the states lies in shells that aren't named, such as most elements' outer s, or in no orbital, as between the atoms. At the conduction-band bottom it is so large that the named shells are a poor description.", "The remaining notes are on the crystal's structure and ground state.", "Learned potentials relaxed some other structures of this formula and put them higher, and DFT didn't calculate them, so one may still be lower."]}, "run_times": {"this_property": ["Our DFT code, r²SCAN+rVV10 single point with density of states (42 atoms, 75 k-points, 500-point k-mesh for the density of states): 33 s on 16 vCPUs (AMD EPYC)."]}}